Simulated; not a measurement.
{"material": "amorphous Si₇₀Al₁₃Zr₉Y₈ oxynitride with 38% N", "family": "silicate glasses and oxynitrides", "design": {"base": "Si", "second": "Y", "second_percent": 8, "third": "Al", "third_percent": 13, "fourth": "Zr", "fourth_percent": 9, "nitrogen": 38}, "nominal_atomic_percent": {"Al": 5.01, "N": 23.34, "O": 38.08, "Si": 27.0, "Y": 3.09, "Zr": 3.47}, "method": "One cell of this glass, which learned potentials quenched from the melt and DFT then relaxed. One cell's values scatter about the glass's. Springs kept the hot anions from pairing. So fast a quench leaves more disorder than a real glass has, and the composition may really crystallise or unmix. VASP then calculated the cells in r²SCAN+rVV10 at one k-point, without spin. A learned potential proposes how the ions follow a strain or a field, and directions in which it slides are pinned. That can leave one cell's modulus a fifth too high. The moduli are Voigt's averages, an upper bound. Neighbours are counted within 1.32 times the cation's usual distance to its three nearest anions, and their means are over the cations. The mean bond length averages each kind of bond's median. The formation energy is from the elements' crystals and molecules, with no correction. The electrons' responses are plain r²SCAN's. The spectrum is of independent electrons on a finer mesh, with the empty bands raised by HSE06's shift. Tauc's line is fitted where α is 30,000 to 200,000 per cm, and no gap is given where it ends well below the cells' lowest transitions. The index is at 633 nm, from ε∞ in a finite field, with that spectrum's dispersion.", "check_against_measurements": {"summary": "Against measurements on dense films and bulk glasses of oxides and oxynitrides, this method's mean error, and its root-mean-square error in a change, were: density 1% low and 5% (45 cases); Young's modulus 18% low and 21% (29 cases); index 1% high and 3% (34 cases); dielectric constant κ 3% low and 37% (76 cases); Tauc gap 13% low and 23% (31 cases, and 1 with no value). Over amorphous materials of all sorts, they were 1% high and 2% for 50 bond lengths, and 1% high and 13% for 53 coordination numbers. No formation energy or thermal conductivity was compared.", "properties": {"density": {"bar": "met", "least_change_taken_as_resolved": "12%"}, "Young's modulus": {"bar": "missed, with an error in a change of 21% (23% among films), against a bar of 11% and 64% for predicting no change", "least_change_taken_as_resolved": "26%"}, "refractive index": {"bar": "missed, with an error in a change of 4.1% among films, against a bar of 3.5% and 19% for predicting no change", "least_change_taken_as_resolved": "7%"}, "dielectric constant κ": {"bar": "missed, with an error in a change of 37% (45% among films), against a bar of 15% and 90% for predicting no change", "least_change_taken_as_resolved": "45%"}, "Tauc gap": {"bar": "missed, with an error in a change of 23%, against a bar of 9% and 39% for predicting no change", "least_change_taken_as_resolved": "26%"}, "mean bond length": {"bar": "missed, with an error in a change of 2.7% among films, against a bar of 2% and 22% for predicting no change", "least_change_taken_as_resolved": "4%"}, "mean coordination number": {"bar": "missed, with an error in a change of 13% (15% among films), against a bar of 10% and 69% for predicting no change", "least_change_taken_as_resolved": "17%"}}}, "atoms_in_the_cell": {"Al": 5, "N": 24, "O": 38, "Si": 27, "Y": 3, "Zr": 4}, "density_g_per_cm3": 3.425, "youngs_modulus_gpa": 132.874, "mean_coordination": 4.462, "mean_bond_length_angstrom": 1.841, "formation_energy_ev_per_atom": -2.346, "static_dielectric_constant": 10.838, "refractive_index": 1.881, "tauc_gap_ev": 4.286, "bulk_modulus_gpa": 108.595, "shear_modulus_gpa": 51.26, "electronic_dielectric_constant": 3.447, "hse06_gap_between_levels_at_gamma_ev": 4.078, "failures": [], "structure_from_the_learned_potential": {"cubic_cell_side_angstrom": 10.673, "positions_angstrom": {"Al": [[2.107, 6.817, 3.763], [6.928, 3.036, 6.864], [0.716, 10.232, 10.252], [4.324, 2.546, 6.264], [1.567, 3.676, 6.687]], "N": [[7.247, 6.366, 9.624], [0.075, 4.747, 6.953], [0.162, 1.814, 4.535], [0.847, 7.268, 7.233], [5.818, 7.874, 5.109], [9.577, 0.326, 6.555], [3.603, 6.845, 4.735], [7.057, 3.606, 3.401], [8.022, 10.097, 2.126], [9.87, 1.71, 1.777], [4.467, 2.059, 10.46], [1.855, 2.554, 2.842], [10.012, 4.111, 3.216], [5.792, 1.19, 2.67], [4.836, 4.847, 9.38], [5.666, 4.664, 0.943], [5.291, 10.078, 0.786], [8.542, 8.266, 6.548], [8.628, 2.832, 6.094], [6.957, 7.855, 1.177], [2.874, 4.105, 0.638], [8.67, 5.429, 5.229], [1.504, 10.046, 7.247], [4.501, 6.809, 7.551]], "O": [[7.092, 10.107, 5.984], [8.394, 5.895, 2.628], [4.282, 3.708, 2.941], [2.744, 0.686, 5.1], [4.841, 7.388, 10.404], [2.969, 4.238, 7.575], [2.634, 10.355, 2.601], [7.205, 1.078, 0.136], [1.594, 5.588, 9.259], [7.993, 4.598, 7.656], [5.872, 2.14, 5.385], [4.18, 1.509, 7.682], [2.806, 8.342, 8.951], [8.132, 1.203, 4.208], [3.72, 9.105, 6.301], [0.32, 5.164, 0.702], [6.894, 1.928, 8.2], [5.788, 5.857, 3.333], [8.159, 8.234, 3.947], [9.5, 7.848, 1.54], [0.386, 6.757, 4.187], [0.142, 0.745, 9.024], [1.13, 2.025, 7.155], [9.877, 10.246, 0.389], [0.368, 8.747, 9.396], [2.702, 3.085, 5.381], [1.633, 9.078, 4.671], [5.321, 4.051, 6.805], [4.584, 8.004, 2.439], [2.271, 0.239, 10.657], [9.675, 6.197, 8.946], [8.62, 3.958, 10.087], [5.221, 9.391, 8.682], [2.045, 5.294, 2.908], [1.659, 7.892, 2.388], [0.857, 3.112, 9.814], [10.66, 9.98, 2.905], [8.037, 9.947, 8.679]], "Si": [[6.686, 0.298, 1.506], [5.757, 4.428, 2.623], [7.324, 8.583, 5.331], [6.69, 1.977, 3.908], [4.478, 3.764, 10.671], [8.331, 5.204, 9.172], [0.002, 2.616, 2.931], [8.106, 8.346, 2.287], [4.381, 8.043, 8.836], [1.87, 1.934, 4.467], [1.467, 9.352, 3.041], [0.332, 0.619, 7.415], [2.754, 3.964, 2.367], [9.299, 1.515, 5.312], [5.866, 5.851, 10.366], [4.389, 5.059, 7.788], [2.431, 9.92, 5.808], [1.404, 8.549, 8.154], [1.417, 4.477, 10.457], [0.454, 5.931, 8.176], [9.138, 4.355, 6.437], [4.377, 7.636, 6.029], [5.416, 8.395, 1.079], [4.998, 7.15, 3.775], [8.329, 9.898, 7.093], [8.459, 4.645, 3.669], [9.598, 0.065, 1.931]], "Y": [[8.649, 8.195, 10.043], [2.509, 1.791, 9.123], [9.251, 2.0, 10.278]], "Zr": [[3.864, 0.766, 1.489], [9.931, 6.99, 5.76], [10.398, 6.065, 2.299], [5.777, 0.704, 9.196]]}}, "structure_relaxed_by_dft": {"cubic_cell_side_angstrom": 10.618, "positions_angstrom": {"Al": [[2.07, 6.812, 3.763], [6.966, 3.052, 6.893], [0.666, 10.244, 10.206], [4.338, 2.668, 6.263], [1.633, 3.691, 6.695]], "N": [[7.332, 6.392, 9.612], [0.156, 4.774, 6.865], [0.139, 1.826, 4.435], [0.849, 7.326, 7.106], [5.745, 7.837, 5.088], [9.529, 0.312, 6.489], [3.517, 6.765, 4.814], [7.038, 3.567, 3.415], [7.853, 9.734, 2.048], [9.695, 1.583, 1.734], [4.449, 2.059, 10.404], [1.81, 2.566, 2.742], [9.889, 4.1, 3.023], [5.739, 1.124, 2.714], [5.003, 4.892, 9.4], [5.75, 4.604, 1.013], [5.143, 9.932, 0.894], [8.423, 8.231, 6.609], [8.63, 2.816, 6.064], [6.646, 7.453, 1.259], [2.981, 4.221, 0.629], [8.652, 5.396, 5.198], [1.519, 10.089, 7.207], [4.497, 6.813, 7.562]], "O": [[7.011, 10.078, 5.942], [8.314, 5.998, 2.656], [4.24, 3.622, 2.93], [2.717, 0.718, 5.013], [4.71, 7.356, 10.38], [3.136, 4.129, 7.525], [2.479, 10.346, 2.555], [7.064, 0.956, 0.216], [1.742, 5.69, 9.096], [8.05, 4.579, 7.643], [5.87, 2.153, 5.402], [4.29, 1.517, 7.622], [2.782, 8.383, 8.905], [8.093, 1.148, 4.166], [3.699, 9.106, 6.268], [0.452, 5.166, 0.59], [7.004, 2.002, 8.3], [5.705, 5.754, 3.437], [8.159, 8.094, 4.006], [9.386, 7.66, 1.395], [0.341, 6.706, 4.117], [0.086, 0.817, 8.986], [1.112, 2.049, 7.049], [9.766, 10.094, 0.377], [0.337, 8.775, 9.286], [2.696, 3.119, 5.316], [1.613, 9.022, 4.641], [5.431, 4.107, 6.792], [4.348, 7.847, 2.497], [2.24, 0.259, 10.597], [9.727, 6.193, 8.882], [8.684, 3.959, 10.082], [5.218, 9.36, 8.683], [2.025, 5.289, 2.892], [1.585, 7.847, 2.343], [1.116, 3.212, 9.551], [10.459, 9.827, 2.939], [7.966, 10.044, 8.643]], "Si": [[6.563, 0.132, 1.581], [5.719, 4.35, 2.67], [7.251, 8.529, 5.337], [6.649, 1.936, 3.917], [4.572, 3.781, 0.003], [8.381, 5.206, 9.154], [10.545, 2.56, 2.812], [7.975, 7.832, 2.297], [4.35, 8.02, 8.836], [1.845, 1.978, 4.393], [1.36, 9.301, 3.017], [0.305, 0.671, 7.375], [2.742, 3.971, 2.312], [9.264, 1.5, 5.252], [6.026, 5.966, 10.567], [4.507, 5.071, 7.831], [2.417, 9.92, 5.753], [1.406, 8.575, 8.069], [1.598, 4.549, 10.285], [0.53, 5.976, 8.062], [9.164, 4.337, 6.4], [4.324, 7.615, 6.045], [5.196, 8.264, 1.155], [4.889, 7.046, 3.825], [8.246, 9.892, 7.053], [8.397, 4.658, 3.644], [9.39, 10.535, 1.923]], "Y": [[8.704, 8.223, 9.891], [2.56, 1.732, 9.004], [8.934, 1.897, 10.143]], "Zr": [[3.782, 0.784, 1.499], [9.827, 7.032, 5.666], [10.432, 6.007, 2.187], [5.762, 0.72, 9.126]]}}, "run_times": ["melt and quench on the learned potential PET-MAD-S 1.6, 6 runs (96 to 104 atoms): 4,380 to 7,836 s each on 4 vCPUs (AMD EPYC).", "r²SCAN+rVV10 relaxation in VASP, 6 runs (96 to 104 atoms): 225 to 568 s each on 16 vCPUs (AMD EPYC, Intel Xeon).", "r²SCAN response to a field in VASP, 4 runs (96 to 101 atoms): 762 to 1,290 s each on 16 vCPUs (AMD EPYC, Intel Xeon).", "r²SCAN+rVV10 force constants in VASP, 4 runs (96 to 101 atoms): 482 to 624 s each on 16 vCPUs (AMD EPYC, Intel Xeon).", "r²SCAN+rVV10 elastic constants in VASP, 6 runs (96 to 104 atoms): 683 to 1,411 s each on 16 vCPUs (AMD EPYC, Intel Xeon).", "HSE06 levels in VASP, 4 runs (96 to 101 atoms): 118 to 177 s each on 16 vCPUs (AMD EPYC).", "r²SCAN optical spectrum in VASP, 4 runs (96 to 101 atoms): 327 to 617 s each on 16 vCPUs (AMD EPYC, Intel Xeon)."]}